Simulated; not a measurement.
{"formula": "NaZnAsO4", "space_group": "P6_3", "property": "elastic stiffness", "method": {"name": "r²SCAN, from the stresses under strains of about 1% with the atoms relaxed, at 0 K", "program": "dft", "known_error": "In our tests of r²SCAN on semiconductors and insulators without moments, the bulk modulus was typically 6% from the measured one (167 crystals), and the shear modulus 4%, mostly too high (57)."}, "notes": ["The constants are the independent ones, in Voigt's notation, with x along a and y in the plane of a and b.", "The first three moduli are a polycrystal's, as Hill's means of Reuss's and Voigt's bounds, and they give the sound speeds and the Debye temperature. The hydrostatic bulk modulus is a single crystal's, in the limit of zero pressure. The minimum conductivity is Cahill's estimate of what vibrations alone would carry in the same solid fully disordered, at high temperature, and isn't the crystal's.", "An elastically stable crystal can still have unstable vibrations.", "The remaining notes are on the crystal's structure and ground state.", "The gap in r²SCAN is typically 20 to 30% too narrow, by our tests."], "structure": {"cell": {"a": 8.976, "c": 8.203}, "sites": [["Na", "2a", 0, 0, 0], ["Na", "2b", "1/3", "2/3", 0.0116], ["Na", "2b", "1/3", "2/3", 0.4271], ["Zn", "6c", 0.0154, 0.3392, 0.3058], ["As", "6c", 0.028, 0.3417, 0.6993], ["O", "6c", 0.0969, 0.8749, 0.2059], ["O", "6c", 0.0996, 0.5703, 0.2213], ["O", "6c", 0.1317, 0.3957, 0.5188], ["O", "6c", 0.1836, 0.412, 0.844]], "relaxed_in": "r²SCAN", "starting_structure": "a calculated one from the Materials Project"}, "values": {"bulk_modulus_GPa": 43.1, "shear_modulus_GPa": 24.3, "young_modulus_GPa": 61.3, "poisson_ratio": 0.26, "elastically_stable": true, "elastic_constants_GPa": {"C11": 97.4, "C12": 45.3, "C13": 18.1, "C33": 56.0, "C44": 20.8}, "density_g_per_cm3": 3.96, "hydrostatic_bulk_modulus_GPa": 40.2, "bulk_modulus_bounds_GPa": [40.2, 46.0], "shear_modulus_bounds_GPa": [23.7, 24.8], "universal_anisotropy_index": 0.37, "bulk_over_shear_modulus": 1.77, "young_moduli_along_x_y_z_GPa": [74.6, 74.6, 51.4], "linear_compressibilities_along_x_y_z_per_TPa": [5.17, 5.17, 14.5], "longitudinal_sound_speed_km_per_s": 4.37, "transverse_sound_speed_km_per_s": 2.48, "mean_sound_speed_km_per_s": 2.75, "debye_temperature_K": 343, "minimum_lattice_thermal_conductivity_W_per_m_K": 0.91}, "ground_state": {"method": "r²SCAN", "program": "dft", "energy_above_hull_meV_per_atom": 0, "magnetic_order": "none"}, "run_times": {"this_property": ["r²SCAN relaxation in a fixed cell for the elastic constants, 5 runs (42 atoms, 4×4×4 k-mesh): from 28 s (2 steps) to 3.5 min (5 steps) on 16 vCPUs (Intel Xeon), summing to 9.3 min."]}}